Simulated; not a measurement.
{"formula": "ZrCuGe", "space_group": "Pnma", "property": "electron–phonon coupling and superconductivity", "method": {"name": "Harmonic phonons and their coupling to the electrons by linear response in r²SCAN, without spin–orbit coupling, and then the isotropic Eliashberg equations, with an assumed μ* of 0.13, the conventional value (arXiv:cond-mat/9604124), which we take at the phonons' root mean square energy", "program": "dft", "known_error": "In our tests on 39 superconductors it gave 0.3 to 5.5 times the measured transition temperature, and typically 1.3 times, on 20 its λ was typically 1.5 times the value inferred from experiment, and a few metals that hardly superconduct, or don't, got transitions of up to 12 K."}, "notes": ["The mesh of phonons stands for a supercell 12 Å wide. The electrons' smearing of 0.4 eV, with which the phonons were calculated, can hide a weak charge-density wave. For the sums over the Fermi surface, the phonons and their coupling were interpolated onto a much denser mesh.", "A transition temperature of zero means that none was found down to 0.1 K."], "caution": "Some of these results are doubtful; see the notes after them.", "structure": {"cell": {"a": 6.56, "b": 4, "c": 7.367}, "sites": [["Zr", "4c", 0.0086, 0.25, 0.1973], ["Cu", "4c", 0.1734, 0.25, 0.5783], ["Ge", "4c", 0.2784, 0.25, 0.9013]], "relaxed_in": "r²SCAN", "starting_structure": "a calculated one from the Materials Project"}, "values": {"electron_phonon_coupling_lambda": 0.28, "lambda_by_the_element_that_moves": {"Zr": 0.1, "Cu": 0.1, "Ge": 0.08}, "three_lowest_branches_share_of_lambda_percent": 13, "most_strongly_coupled_share_of_the_zone_that_gives_half_of_lambda_percent": 43, "superconducting_temperature_K": 0.0, "superconducting_temperature_at_other_mu_star_K": {"0.10": 0, "0.16": 0}, "superconducting_temperature_anisotropic_K": 0.0, "sommerfeld_coefficient_with_phonon_enhancement_mJ_per_K2_per_mol_of_formula_units": 3.7, "states_of_both_spins_at_fermi_level_per_eV_per_atom": 0.4, "plasma_energy_eV": 3.1, "root_mean_square_fermi_speed_1e6_m_per_s": 0.39, "coupling_weighted_logarithmic_mean_phonon_energy_meV": 18, "coupling_weighted_root_mean_square_phonon_energy_meV": 20, "lambda_times_mean_square_phonon_energy_meV2": 110, "phonon_energy_below_which_half_of_lambda_lies_meV": 18, "highest_phonon_energy_meV": 33}, "ground_state": {"method": "r²SCAN", "program": "dft", "energy_above_hull_meV_per_atom": 5, "magnetic_order": "none"}, "notes_on_the_results": {"notes": ["With an eighth of the points on the mesh for the Fermi surface, λ comes out within 1%. The full mesh's density of states is within 3% of the converged one. The phonons' own mesh wasn't refined. At q = (0, 0, 0.5), q = (0, 0.5, 0), q = (0, 0.5, 0.5), q = (0.5, 0, 0.5), q = (0.5, 0.5, 0) and q = (0.5, 0.5, 0.5) in the reciprocal axes of the cell that is given, where a distortion would double the primitive cell, the phonons are merely interpolated, so an instability there could be missed.", "The remaining notes are on the crystal's structure and ground state.", "The crystal lies 5 meV per atom above another structure of this formula, one built by analogy with a form of HfCuGe, in space group I4/mmm."]}, "run_times": {"this_property": ["r²SCAN single point, 2 runs (12 atoms): 8 s (54 k-points) and 28 s (450 k-points) on 4 vCPUs (Intel Xeon 6975P-C).", "r²SCAN relaxation (12 atoms, 224 k-points, 2 steps): 18 s on 4 vCPUs (Intel Xeon 6975P-C).", "r²SCAN DFPT electron–phonon coupling with its ground state, Boltzmann resistivity and Eliashberg equations (12 atoms, 324 k-points, 12-point q-mesh, 6,144-point fine k- and q-mesh): 42 min on 60 vCPUs (Intel Xeon).", "Together these used 42 vCPU-hours."]}}